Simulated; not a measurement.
{"material": "A stack of MoS₂, MoS₂ and WS₂, from the bottom, stacked as AbA BaB AcA", "series": ["A stack of MoS₂, MoS₂ and WS₂, from the bottom: the stacking changes"], "method": "Plane-wave PAW DFT in VASP, with static nuclei and a dipole correction, for a free-standing stack. It's relaxed in r²SCAN+rVV10 at 380 eV and 12×12 k-points, and again in each of rev-vdW-DF2, optB86b-vdW and LDA, on that method's own lattice. The layers are strained to one lattice, at which their tensions cancel, so there is no moiré. HSE06-D3(BJ) gives single points on the r²SCAN+rVV10 structures, at 350 eV and 9×9 k-points. Levels are generalised Kohn–Sham ones, on the mesh and the lines of symmetry, or for HSE06 on its mesh and at the main method's edges and valleys. Spin–orbit coupling is left out unless it's named, and starts with spin were tried in r²SCAN+rVV10. Each layer's type of structure is assumed, and it may never have been made in that form. The stacking is chosen, and keeps its threefold symmetry. It needn't be the lowest. The FFT grids are set by hand, so that compared runs share them, and VASP warns wherever one is under its accurate size.", "definitions": "A stacking's letters are its planes' sites from the bottom, with capitals for the anions and a space between layers. Two layers are parallel if the sites run the same way from the first plane of each to its second. The binding energy is against the layers alone on the same lattice, per area of one interface, and a spacing is between the facing planes of atoms. The potential's step is the electrostatic potential in the vacuum above less that below, and so is positive where the dipole points up. An electron's vacuum level is that much higher below than above. The polarisation is the dipole per area, which is ε₀ times the step. The moved electrons are those that cross the middle of a gap as the layers are put together.", "known_errors": ["Against measurements, r²SCAN+rVV10's mean absolute error, as a share of their mean, is 16% for the steps of BN's and four dichalcogenides' parallel stacks of 2 to 6 layers (chiefly Wang et al., arXiv:2108.07659, and Cao et al., arXiv:2407.20303; 14 values, mostly too low; 18% in changes between like cases, with 13 of 16 the right way; mark met); 0.3% for hexagonal layers' lattice constants, against their bulk crystals' (11 values, mostly too high; 2.2% in changes between like cases, with 53 of 53 the right way; mark met); 1.6% for the distances between layers' middles, against their bulk crystals' (13 values, mostly too high; 3.4% in changes between like cases, with 67 of 67 the right way; mark met). The marks are our own, and were set beforehand.", "r²SCAN+rVV10's steps are 10% off measured ones in bilayers and 20% in thicker stacks, for BN and dichalcogenides. It puts MoS₂'s above those of WS₂, MoSe₂ and WSe₂, where the one study of all four puts it lowest.", "The LDA has no long-range dispersion. Its binding energies in an early sample of bilayers differ from r²SCAN+rVV10's by 34% (144 cases, mostly below, and 50% at worst).", "Band edges and gaps weren't checked against measurements. These methods' gaps, HSE06's included, are usually under a free layer's quasiparticle gap."], "layers": [{"layer": "MoS₂", "structure": "trigonal prismatic (H)", "r²SCAN+rVV10": {"own_lattice_constant_A": 3.171, "strain_percent": 0.02, "size_of_its_own_step_V": 0.0}}, {"layer": "WS₂", "structure": "trigonal prismatic (H)", "r²SCAN+rVV10": {"own_lattice_constant_A": 3.173, "strain_percent": -0.04, "size_of_its_own_step_V": 0.0}}], "each_layer_against_the_one_below": ["antiparallel", "parallel"], "lattice_constant_A": {"r²SCAN+rVV10": 3.172, "rev-vdW-DF2": 3.166, "optB86b-vdW": 3.164, "LDA": 3.124}, "binding_energy_meV_per_A2": {"r²SCAN+rVV10": 22.05, "LDA": 12.65}, "spacings_from_the_bottom_A": {"r²SCAN+rVV10": [3.12, 3.119], "rev-vdW-DF2": [3.041, 3.039], "optB86b-vdW": [3.056, 3.056], "LDA": [2.923, 2.924]}, "potential's_step_mV": {"r²SCAN+rVV10": -22.5, "rev-vdW-DF2": -25.4, "optB86b-vdW": -22.7, "LDA": -39.3, "HSE06-D3(BJ)": -25.2}, "methods_agree_on_its_sign": "yes", "polarisation_pC_per_m": {"r²SCAN+rVV10": -0.199, "rev-vdW-DF2": -0.225, "optB86b-vdW": -0.201, "LDA": -0.348, "HSE06-D3(BJ)": -0.223}, "electrons_moved_up_across_each_gap_1e12_per_cm2": {"r²SCAN+rVV10": [-0.1, 0.77]}, "gap_eV": {"r²SCAN+rVV10": 1.143, "rev-vdW-DF2": 1.052, "rev-vdW-DF2 with spin–orbit coupling": 1.031, "optB86b-vdW": 1.083, "LDA": 0.946, "HSE06": 1.535}, "valence_and_conduction_edges_against_the_vacuum_above_eV": {"r²SCAN+rVV10": [-5.556, -4.413], "rev-vdW-DF2": [-5.576, -4.524], "rev-vdW-DF2 with spin–orbit coupling": [-5.571, -4.54], "optB86b-vdW": [-5.545, -4.462], "LDA": [-5.498, -4.552], "HSE06": [-5.783, -4.248]}, "their_places": {"r²SCAN+rVV10": ["Γ, with 10%, 48% and 41% on the layers from the bottom", "K, with 0%, 100% and 0% on the layers from the bottom"], "rev-vdW-DF2 with spin–orbit coupling": ["Γ, with 11%, 50% and 39% on the layers from the bottom", "0.53 of the way from Γ to K, with 33%, 58% and 9% on the layers from the bottom"], "HSE06": ["Γ, with 9%, 46% and 44% on the layers from the bottom", "K, with 0%, 100% and 0% on the layers from the bottom"]}, "r²SCAN+rVV10_structure": {"cell_A": [[2.747, -1.586, 0.0], [2.747, 1.586, 0.0], [0.0, 0.0, 30.0]], "fractional_positions": {"S": "0.0000 0.0000 0.2399; 0.0000 0.0000 0.3438; 0.3333 0.3333 0.4478; 0.3333 0.3333 0.5517; 0.0000 0.0000 0.6557; 0.0000 0.0000 0.7601", "Mo": "0.3333 0.3333 0.2919; 0.0000 0.0000 0.4998", "W": "0.6667 0.6667 0.7079"}}, "run_times": ["r²SCAN+rVV10 relaxation in VASP, 8 runs (3 atoms): 49 to 117 s each on 8 vCPUs (AMD EPYC, Intel Xeon).", "r²SCAN+rVV10 relaxation in VASP, 5 runs (3 to 9 atoms): 91 to 327 s each on 16 vCPUs (AMD EPYC, Intel Xeon).", "r²SCAN+rVV10 single point and bands in VASP (9 atoms): 1,591 s on 16 vCPUs (AMD EPYC).", "rev-vdW-DF2 relaxation in VASP, 11 runs (3 to 9 atoms): 27 to 249 s each on 8 vCPUs (AMD EPYC, Intel Xeon).", "rev-vdW-DF2 single point and bands in VASP (9 atoms): 130 s on 16 vCPUs (AMD EPYC).", "rev-vdW-DF2 single point and bands with spin–orbit coupling in VASP (9 atoms): 769 s on 32 vCPUs (Intel Xeon).", "optB86b-vdW relaxation in VASP, 11 runs (3 to 9 atoms): 33 to 216 s each on 8 vCPUs (AMD EPYC, Intel Xeon).", "optB86b-vdW single point and bands in VASP (9 atoms): 192 s on 16 vCPUs (Intel Xeon).", "LDA relaxation in VASP, 11 runs (3 to 9 atoms): 14 to 391 s each on 8 vCPUs (AMD EPYC, Intel Xeon).", "LDA single point and bands in VASP (9 atoms): 165 s on 16 vCPUs (AMD EPYC).", "r²SCAN+rVV10 single points with spin in VASP (9 atoms): 867 s on 16 vCPUs (AMD EPYC).", "r²SCAN+rVV10 single points of the layers, together and alone, in VASP (9 atoms): 318 s on 16 vCPUs (AMD EPYC).", "HSE06-D3(BJ) single point in VASP (9 atoms): 3,800 s on 32 vCPUs (AMD EPYC)."]}